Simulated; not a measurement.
{"subject": "A step of wet etching: the Ge–Ge bond of GeH(GeH₃)(OH)–GeH₃, attacked in water by H₂O₂ with NH₃, as an oxidant, with 3 further water molecules", "context": "The cluster is a free molecule that stands for one site of germanium, with no lattice to hold it. The etchant is met in the SC-1 clean. Clusters and etchants are crossed systematically, so this needn't be a workable etch, and one step's rate isn't a film's etch rate.", "cluster_smiles": "[OH][GeH:1]([GeH3])[GeH3:2]", "etchant_smiles": "[OH:3][OH:4].N", "numbered_atoms": "1 is the centre, 2 leaves it, and 3 or an atom like it attacks, and parts from 4. Protons on N, O, S and halogens are free to move, so the names are of the starting forms.", "total_charge": 0, "method": {"search": "A learned potential (OrbMol-v2), with a correction for the solvent that we fitted to DFT, searched at random for the complexes, intermediates and saddles, with protons passing directly or by way of the other molecules. It kept only paths on which the named etchant breaks the named bond, though a water may bind the centre too, and which leave the cluster's other bonds whole. So an attack by another of the molecules, on another bond or on a capping group may be faster. Most of that search ran on a quicker network that we taught to copy the potential, which then refined the lowest. All structures are closed shells, so no path by way of radicals, or of the solid's own electrons and holes, was searched.", "structures_and_vibrations": "B3LYP-D4 in PySCF, in a C-PCM continuum of water with SMD's radii (but at least 2 Å for metals), then converged the lowest candidates, followed each saddle downhill to both its ends by relaxations in short steps, and gave the vibrations, by differences of its forces. Its basis is def2-SVP on H to F, and def2-TZVP on heavier atoms without the main groups' f functions, with diffuse functions on N, chalcogens and halogens. Every structure, vibration and energy here is from DFT or beyond. ", "energies": "Final energies are single points by PySCF, in the def2-TZVPD basis with density fitting, in SMD's continuum of water at 25 °C, with SMD18's radii for Br and I and at least 2 Å for each metal. Elements past Kr have def2's scalar-relativistic core potentials, and there is no other relativity, no spin–orbit coupling and no counterpoise correction. The second continuum is C-PCM, with 1.2 times the van der Waals radii (1.32 Å for H, and at least 2.4 Å for metals) and no surface tensions. The values in a vacuum are on the same structures. There most ions with two or more negative charges don't bind their last electrons, which only the basis holds in. CCSD(T) is a composite estimate of its basis limit in a vacuum, with ωB97M-V's solvation energy added: Hartree–Fock in quadruple zeta, MP2's correlation extrapolated from triple and quadruple zeta (both by PySCF), and Psi4's DLPNO-CCSD(T) less its local MP2 in triple zeta, with its normal cut-offs, but for a tight one on pairs and looser ones on triples. The bases are jun-cc-pV(n+d)Z for H, B to F and Al to Cl, cc-pwCVnZ for the d block, and aug-cc-pwCVnZ less its highest diffuse shell for the heavier p block, with core potentials from Cu on. The d block's outer cores and the heavier p block's d shells are correlated, and other cores are frozen. On 14 small reactions of ours, the local approximation was 0.014 eV (0.6% of their mean size) from canonical CCSD(T) on average, and at most 0.04 eV (3%), and bound every complex a little too weakly.", "charges_and_bond_orders": "Charges, Wiberg's bond orders (both in intrinsic atomic orbitals) and frontier levels are ωB97M-V's in SMD. Atoms are numbered by their lines in that point's own structure, and angles are in degrees.", "free_energies": "A free energy adds to each method's energy the zero-point and thermal terms of a rigid rotor and harmonic oscillator, with Grimme's free-rotor entropy for soft modes, at 1 mol/L. Each state is the lowest arrangement that was found for it, with no symmetry number or entropy of conformers, so values are for one bond. Changes of conformer and of hydrogen bonds, the moves of protons away from an intermediate's centre or within the reactants' and products' complexes, and a metal's uptake of water are all taken to be fast.", "barriers_and_rates": "The barrier is the largest rise in free energy along the path, from the separate reactants, their complex, or any intermediate that is reached before that rise's top. B3LYP-D4, with estimated thermal terms, judges which minima off the path are so reached. But where such a minimum seemed deep enough to raise the barrier, and its way in lay within about 30 kJ/mol of that top, ωB97M-V at 25 °C settles it for all methods. Every method's barrier is along the path that is lowest by ωB97M-V, which needn't be its own lowest. Rates are Eyring's, with no tunnelling or recrossing. The continuum is that of pure water at 25 °C at every temperature, which is a rough stand-in for a hot or concentrated bath, and its own entropy is counted in the energy. Bringing molecules together costs a gas's entropy here, so a barrier from the separate reactants probably grows too fast with temperature, by roughly 15 kJ/mol in 100 K, and these rates give no reliable activation energy."}, "known_errors": "These calculations missed their check against measurements, in every method. On 31 measured rates of molecules in water, ωB97M-V's barriers are 13 kJ/mol (17%) off on average, which is over a hundredfold in rate. It orders 49 of 53 clearly different pairs of molecules' rates rightly, but its differences are about as far off as the measured ones are large. Against 19 etch rates of Si, Ge and their compounds, each taken as one site's barrier, it's 27 kJ/mol (30%) off, and orders only 16 of 21 clear pairs rightly, so it doesn't predict selectivities. Its 22 activation energies are 30 kJ/mol (51%) too low on average. No molecule tested an oxidation, fluoride's attack on Si, or any bond of Si or Ge but Si–O, and nothing tested HfO₂, ZrO₂, a low-k film or any III–V compound but AlN. For bonds of Ge, ωB97M-V rightly makes SiGe slower than Si in TMAH, but with a barrier 40 kJ/mol (46%) too high. That of Ge in H₂O₂ is 57 (83%) too high, which wrongly makes it slower than Si there, though it really etches far faster. In our oxidations by peroxides, ωB97M-V is on average 14 kJ/mol (about 12% of the barrier) above CCSD(T) at 100 highest saddles whose O–O is over 1.7 Å, by up to 49, but on average level with it at 292 shorter ones. So a barrier with a long O–O is probably too high, and its choice between two mechanisms with unlike O–O lengths is unreliable. The products' complex is the lowest oxidised form that was found, which may lie further steps beyond the last saddle. In our own tests, three new searches in place of the one, with an earlier and less thorough way of following them up, moved 102 barriers by 4 kJ/mol (6%) on average, 13 of them by over 10, and by at most 26. Converging and vibrating the structures again in a triple-zeta basis on every atom moved 21 smaller cases' barriers by 1.2 kJ/mol (1.4%) on average, and by at most 4. The forces leave out the grid's response. Adding it, on a finer grid, moved 34 structures' free energies by 0.3 kJ/mol on average (0.4% of a typical barrier), and by at most 3.", "separate_reactants": {"about": "The zero of every level is the cluster alone at 1 mol/L, and the etchant together with its waters at 1 mol/L, each in the continuum. That leaves out the coming together of NH₃ and H₂O₂ from a dilute bath, whose free energy is +3 kJ/mol by ωB97M-V at 1 mol/L, from three waters round each.", "cluster": {"centre": "Ge2", "centre's_charge": 0.59, "centre's_neighbours": [{"atoms": "Ge2–Ge4", "group": "GeH₃, which leaves", "length_ang": 2.443, "bond_order": 0.96, "charge": 0.25}, {"atoms": "Ge2–O1", "group": "OH", "length_ang": 1.845, "bond_order": 0.73, "charge": -0.89, "hydrogen_bonds_accepted": 0, "angle_from_the_leaving_atom": 108}, {"atoms": "Ge2–Ge3", "group": "GeH₃", "length_ang": 2.444, "bond_order": 0.96, "charge": 0.25, "angle_from_the_leaving_atom": 114}, {"atoms": "Ge2–H6", "group": "H", "length_ang": 1.544, "bond_order": 0.95, "charge": -0.09, "angle_from_the_leaving_atom": 112}], "highest_filled_eV": -9.004, "lowest_empty_eV": 1.026}, "etchant_with_its_waters": {"molecules": "H₂O₂ + NH₃ + 3 H₂O", "highest_filled_eV": -10.094}}, "mechanism": "oxidation in one step", "lowest_path_found": [{"point": "the reactants' complex", "molecules": "Ge₃H₈O + H₂O₂ + NH₃ + 3 H₂O", "free_energy_at_25_C_kJ_per_mol": {"ωB97M-V": 19.4, "PBE0-D3(BJ)": 15.9, "r²SCAN-D4": 17.8, "LC-ωPBE-D3(BJ)": 17.2, "ωB97M-V in C-PCM": 33.6}, "energy_without_thermal_terms_by_ωB97M-V_kJ_per_mol": -38.9, "centre": "Ge2", "centre's_charge": 0.55, "centre's_neighbours": [{"atoms": "Ge2–Ge4", "group": "GeH₃, which leaves", "length_ang": 2.447, "bond_order": 0.96, "charge": 0.26}, {"atoms": "Ge2–O1", "group": "OH", "length_ang": 1.852, "bond_order": 0.71, "charge": -0.81, "hydrogen_bonds_accepted": 2, "angle_from_the_leaving_atom": 107}, {"atoms": "Ge2–Ge3", "group": "GeH₃", "length_ang": 2.443, "bond_order": 0.96, "charge": 0.26, "angle_from_the_leaving_atom": 116}, {"atoms": "Ge2–H12", "group": "H", "length_ang": 1.544, "bond_order": 0.95, "charge": -0.08, "angle_from_the_leaving_atom": 112}], "imaginary_modes_counted_as_real_per_cm": ["62i"]}, {"point": "saddle 1", "what": "Between the two ends of its descents, Ge2–O6 forms, Ge4–O6 forms, Ge2–Ge4 breaks, O5–O6 breaks and H11 moves from O1 to O5.", "unstable_mode_per_cm": "450i", "that_mode_mostly_changes": ["O5–O6", "Ge4–O6"], "free_energy_at_25_C_kJ_per_mol": {"ωB97M-V": 113.6, "PBE0-D3(BJ)": 99.1, "r²SCAN-D4": 68.7, "LC-ωPBE-D3(BJ)": 135.3, "ωB97M-V in C-PCM": 108.5}, "energy_without_thermal_terms_by_ωB97M-V_kJ_per_mol": 48.1, "centre": "Ge2", "centre's_charge": 0.76, "centre's_neighbours": [{"atoms": "Ge2–Ge4", "group": "GeH₃, which leaves", "length_ang": 2.637, "bond_order": 0.64, "charge": 0.12}, {"atoms": "Ge2–O1", "group": "OH", "length_ang": 1.917, "bond_order": 0.57, "charge": -0.89, "hydrogen_bonds_accepted": 1, "angle_from_the_leaving_atom": 156}, {"atoms": "Ge2–Ge3", "group": "GeH₃", "length_ang": 2.456, "bond_order": 0.92, "charge": 0.21, "angle_from_the_leaving_atom": 97}, {"atoms": "Ge2–O6", "group": "O(O)", "length_ang": 1.929, "bond_order": 0.55, "charge": -0.52, "hydrogen_bonds_accepted": 1, "angle_from_the_leaving_atom": 67}, {"atoms": "Ge2–H12", "group": "H", "length_ang": 1.553, "bond_order": 0.89, "charge": -0.12, "angle_from_the_leaving_atom": 95}], "other_changing_bonds": [{"atoms": "Ge4–O6", "length_ang": 2.586, "bond_order": 0.18}, {"atoms": "O5–O6", "length_ang": 1.627, "bond_order": 0.8}]}, {"point": "the products' complex", "molecules": "Ge₃H₈O₂ + NH₃ + 4 H₂O", "free_energy_at_25_C_kJ_per_mol": {"ωB97M-V": -347.7, "PBE0-D3(BJ)": -332.4, "r²SCAN-D4": -342.9, "LC-ωPBE-D3(BJ)": -345.0, "ωB97M-V in C-PCM": -337.9}, "energy_without_thermal_terms_by_ωB97M-V_kJ_per_mol": -411.0, "centre": "Ge2", "centre's_charge": 1.02, "centre's_neighbours": [{"atoms": "Ge2–Ge4", "group": "GeH₃(O), which leaves", "length_ang": 3.259, "bond_order": 0, "charge": 0.8}, {"atoms": "Ge2–O1", "group": "OH", "length_ang": 1.801, "bond_order": 0.8, "charge": -0.86, "hydrogen_bonds_accepted": 1}, {"atoms": "Ge2–Ge3", "group": "GeH₃", "length_ang": 2.441, "bond_order": 0.94, "charge": 0.25}, {"atoms": "Ge2–O5", "group": "O(Ge)", "length_ang": 1.833, "bond_order": 0.69, "charge": -0.9, "hydrogen_bonds_accepted": 2}, {"atoms": "Ge2–H12", "group": "H", "length_ang": 1.539, "bond_order": 0.91, "charge": -0.1}]}], "barrier": {"at_25_C_kJ_per_mol": {"ωB97M-V": 113.6, "PBE0-D3(BJ)": 99.1, "r²SCAN-D4": 68.7, "LC-ωPBE-D3(BJ)": 135.3, "ωB97M-V in C-PCM": 108.5}, "range_over_the_methods_kJ_per_mol": 66.6, "that_range_as_percent_of_ωB97M-V's_barrier": 59, "by_ωB97M-V_it_runs": "from the separate reactants to saddle 1", "its_parts_by_ωB97M-V_kJ_per_mol": {"energy_in_a_vacuum": 45.5, "the_continuum": 2.6, "zero_point_energy": 6.5, "thermal_enthalpy": -1.2, "minus_T_times_entropy": 60.2}, "the_same_rise_by_the_structures'_B3LYP-D4_kJ_per_mol": 98.7}, "rates": [{"celsius": 25, "barrier_by_ωB97M-V_kJ_per_mol": 113.6, "log10_of_the_rate_per_second_with_1_mol_per_L_of_etchant_with_its_parts_together": {"ωB97M-V": -7.1, "PBE0-D3(BJ)": -4.6, "r²SCAN-D4": 0.8, "LC-ωPBE-D3(BJ)": -10.9, "ωB97M-V in C-PCM": -6.2}}, {"celsius": 80, "barrier_by_ωB97M-V_kJ_per_mol": 124.7, "log10_of_the_rate_per_second_with_1_mol_per_L_of_etchant_with_its_parts_together": {"ωB97M-V": -5.6, "PBE0-D3(BJ)": -3.4, "r²SCAN-D4": 1.1, "LC-ωPBE-D3(BJ)": -8.8, "ωB97M-V in C-PCM": -4.8}}], "another_path": {"mechanism": "oxidation in several steps", "points": ["the reactants' complex", {"point": "saddle 2", "what": "Between the two ends of its descents, Ge2–O5 forms and H19 moves from O5 to N7.", "unstable_mode_per_cm": "792i", "that_mode_mostly_changes": ["N7–H19", "O5–H19"], "free_energy_at_25_C_kJ_per_mol": {"ωB97M-V": 34.3, "PBE0-D3(BJ)": 35.4, "r²SCAN-D4": 30.5, "LC-ωPBE-D3(BJ)": 32.4, "ωB97M-V in C-PCM": 41.6}, "energy_without_thermal_terms_by_ωB97M-V_kJ_per_mol": -14.0, "note": "By ωB97M-V, with the thermal terms, it lies under a neighbouring minimum, and so is no barrier from that side.", "centre": "Ge2", "centre's_charge": 0.55, "centre's_neighbours": [{"atoms": "Ge2–Ge4", "group": "GeH₃, which leaves", "length_ang": 2.444, "bond_order": 0.96, "charge": 0.25}, {"atoms": "Ge2–O1", "group": "OH", "length_ang": 1.883, "bond_order": 0.65, "charge": -0.86, "hydrogen_bonds_accepted": 1, "angle_from_the_leaving_atom": 103}, {"atoms": "Ge2–Ge3", "group": "GeH₃", "length_ang": 2.443, "bond_order": 0.96, "charge": 0.27, "angle_from_the_leaving_atom": 116}, {"atoms": "Ge2–O5", "group": "OH(O)", "length_ang": 2.781, "bond_order": 0.09, "charge": -0.47, "hydrogen_bonds_accepted": 1, "angle_from_the_leaving_atom": 79}, {"atoms": "Ge2–H12", "group": "H", "length_ang": 1.537, "bond_order": 0.94, "charge": -0.08, "angle_from_the_leaving_atom": 117}], "other_changing_bonds": [{"atoms": "O5–H19", "length_ang": 1.208, "bond_order": 0.43}, {"atoms": "N7–H19", "length_ang": 1.296, "bond_order": 0.44}]}, {"point": "intermediate 1", "what": "an adduct", "molecules": "Ge₃H₉O₃⁻ + NH₄⁺ + 3 H₂O", "free_energy_at_25_C_kJ_per_mol": {"ωB97M-V": 38.6, "PBE0-D3(BJ)": 41.2, "r²SCAN-D4": 32.5, "LC-ωPBE-D3(BJ)": 39.5, "ωB97M-V in C-PCM": 43.8}, "energy_without_thermal_terms_by_ωB97M-V_kJ_per_mol": -22.7, "centre": "Ge2", "centre's_charge": 0.56, "centre's_neighbours": [{"atoms": "Ge2–Ge4", "group": "GeH₃, which leaves", "length_ang": 2.45, "bond_order": 0.94, "charge": 0.23}, {"atoms": "Ge2–O1", "group": "OH", "length_ang": 1.971, "bond_order": 0.52, "charge": -0.89, "hydrogen_bonds_accepted": 1, "angle_from_the_leaving_atom": 96}, {"atoms": "Ge2–Ge3", "group": "GeH₃", "length_ang": 2.44, "bond_order": 0.96, "charge": 0.25, "angle_from_the_leaving_atom": 118}, {"atoms": "Ge2–O5", "group": "O(O)", "length_ang": 2.236, "bond_order": 0.29, "charge": -0.52, "hydrogen_bonds_accepted": 2, "angle_from_the_leaving_atom": 83}, {"atoms": "Ge2–H12", "group": "H", "length_ang": 1.54, "bond_order": 0.93, "charge": -0.1, "angle_from_the_leaving_atom": 122}]}, {"point": "saddle 3", "what": "Between the two ends of its descents, Ge4–O6 forms, Ge2–Ge4 breaks, O5–O6 breaks and H20 moves from O9 to O5.", "unstable_mode_per_cm": "510i", "that_mode_mostly_changes": ["O5–O6", "Ge4–O6"], "free_energy_at_25_C_kJ_per_mol": {"ωB97M-V": 118.6, "PBE0-D3(BJ)": 99.2, "r²SCAN-D4": 63.8, "LC-ωPBE-D3(BJ)": 141.9, "ωB97M-V in C-PCM": 117.8}, "energy_without_thermal_terms_by_ωB97M-V_kJ_per_mol": 49.5, "centre": "Ge2", "centre's_charge": 0.76, "centre's_neighbours": [{"atoms": "Ge2–Ge4", "group": "GeH₃, which leaves", "length_ang": 2.646, "bond_order": 0.61, "charge": 0.15}, {"atoms": "Ge2–O1", "group": "OH", "length_ang": 1.947, "bond_order": 0.52, "charge": -0.85, "hydrogen_bonds_accepted": 2, "angle_from_the_leaving_atom": 154}, {"atoms": "Ge2–Ge3", "group": "GeH₃", "length_ang": 2.45, "bond_order": 0.92, "charge": 0.22, "angle_from_the_leaving_atom": 98}, {"atoms": "Ge2–O6", "group": "O(O)", "length_ang": 1.891, "bond_order": 0.6, "charge": -0.54, "hydrogen_bonds_accepted": 1, "angle_from_the_leaving_atom": 66}, {"atoms": "Ge2–H12", "group": "H", "length_ang": 1.551, "bond_order": 0.9, "charge": -0.11, "angle_from_the_leaving_atom": 95}], "other_changing_bonds": [{"atoms": "Ge4–O6", "length_ang": 2.542, "bond_order": 0.21}, {"atoms": "O5–O6", "length_ang": 1.688, "bond_order": 0.75}]}, "the products' complex"], "barrier_at_25_C_kJ_per_mol": {"ωB97M-V": 118.6, "PBE0-D3(BJ)": 99.2, "r²SCAN-D4": 63.8, "LC-ωPBE-D3(BJ)": 141.9, "ωB97M-V in C-PCM": 117.8}}, "net_reaction": {"about": "That bond's reaction with the neutral reagent, between separate molecules in the continuum with no explicit water, each at 1 mol/L but for water, which is pure. The path's own products may differ from these, as by taking up water. Against eight measured equilibria, ωB97M-V's net reactions are 28 kJ/mol (109%) too favourable for the four in which HF replaces a borate's OH, and 6 (47%) off on average for the rest.", "smiles": "OO + [OH][GeH]([GeH3])[GeH3] >> O + [OH][GeH]([GeH3])[O][GeH3]", "free_energy_at_25_C_kJ_per_mol": {"ωB97M-V": -367.7, "PBE0-D3(BJ)": -350.6, "r²SCAN-D4": -360.7, "LC-ωPBE-D3(BJ)": -366.3, "CCSD(T)": -373.7, "ωB97M-V in C-PCM": -362.1}, "energy_without_thermal_terms_by_ωB97M-V_kJ_per_mol": -383.4}, "other_saddles_or_held_points": {"about": "These are the structures' own B3LYP-D4 energies, with no thermal terms, above the reactants' complex. None is on the paths above.", "list": [{"between": ["the reactants' complex", "an adduct"], "is_a_saddle": false, "energy_kJ_per_mol": 42.1, "changing_bonds_ang": ["Ge–N 3.50"]}]}, "starts_in_the_search": 8361, "series": ["Ge(GeH₃)–GeH₃, with H or OH on the centre, in which what changes is the number of OH groups on the centre", "GeH(GeH₃)(OH)–GeH₃ with each etchant"], "structures_ang": {"the separate cluster": ["O 2.057 -0.289 0.924", "Ge 0.764 0.193 -0.300", "Ge -0.419 -1.825 -1.007", "Ge -0.672 1.883 0.724", "H 1.656 -0.690 1.712", "H 1.636 0.779 -1.431", "H -1.472 -1.474 -2.078", "H 0.562 -2.861 -1.594", "H -1.140 -2.458 0.201", "H -1.389 1.284 1.951", "H 0.155 3.101 1.184", "H -1.737 2.357 -0.285"], "the reactants' complex": ["O 0.777 0.687 1.144", "Ge 0.692 -1.161 1.214", "Ge -1.651 -1.831 1.043", "Ge 2.192 -1.995 -0.530", "O 0.331 1.460 -1.422", "O -0.715 2.426 -1.654", "N -0.529 -0.633 -2.789", "O -1.246 1.825 2.524", "O 3.460 1.344 1.271", "O -2.614 1.845 0.154", "H 0.565 1.004 0.227", "H 1.246 -1.430 2.630", "H -2.461 -1.284 2.236", "H -2.278 -1.297 -0.261", "H -1.746 -3.370 1.038", "H 2.762 -0.796 -1.313", "H 1.437 -2.914 -1.511", "H 3.360 -2.789 0.088", "H 0.015 0.636 -1.967", "H -1.403 2.194 -0.966", "H -1.193 -1.164 -2.220", "H 0.216 -1.281 -3.055", "H -1.016 -0.369 -3.648", "H -0.991 2.718 2.802", "H -0.436 1.442 2.096", "H 3.824 0.811 0.549", "H 2.494 1.143 1.251", "H -2.186 1.847 1.048", "H -2.906 0.930 0.021"], "saddle 1": ["O 2.112 -0.235 0.663", "Ge 1.593 -0.271 -1.182", "Ge 1.317 2.160 -1.409", "Ge 0.099 -0.954 -3.244", "O 0.141 -2.101 0.796", "O 0.196 -1.518 -0.722", "N -2.031 0.173 -0.270", "O -1.487 1.182 2.276", "O -1.739 -1.539 2.722", "O 1.198 1.756 2.185", "H 1.647 -0.988 1.082", "H 2.903 -0.878 -1.753", "H 1.338 2.566 -2.899", "H -0.057 2.569 -0.833", "H 2.404 2.972 -0.671", "H -1.390 -0.508 -3.276", "H 0.102 -2.448 -3.673", "H 0.764 -0.196 -4.438", "H 0.337 -3.034 0.607", "H -1.099 -1.794 2.015", "H -1.848 0.645 0.653", "H -1.250 -0.492 -0.477", "H -2.086 0.872 -1.017", "H -1.553 0.261 2.617", "H -0.521 1.394 2.287", "H -2.918 -0.338 -0.225", "H -1.398 -1.951 3.530", "H 1.647 1.673 3.039", "H 1.577 1.023 1.616"], "the products' complex": ["O -0.659 1.027 -1.342", "Ge -1.754 -0.069 -0.423", "Ge -2.035 -2.186 -1.604", "Ge -1.312 -1.630 2.403", "O -0.868 -0.365 1.154", "O 1.909 -0.808 0.736", "N 1.288 -0.386 -2.558", "O 0.689 2.974 0.006", "O 3.035 1.595 -0.203", "O -0.093 1.926 2.456", "H 0.070 0.506 -1.828", "H -2.983 0.788 -0.073", "H -3.103 -3.043 -0.902", "H -2.472 -1.896 -3.051", "H -0.689 -2.932 -1.605", "H -2.798 -1.438 2.746", "H -0.384 -1.323 3.583", "H -1.042 -3.003 1.769", "H 0.956 -0.602 0.833", "H 2.317 0.028 0.419", "H 1.736 -0.927 -1.814", "H 2.016 0.183 -2.994", "H 0.965 -1.051 -3.264", "H 0.434 2.751 0.930", "H 0.166 2.322 -0.525", "H 3.677 1.969 0.418", "H 2.231 2.172 -0.120", "H -0.408 1.102 2.008", "H -0.890 2.317 2.845"], "saddle 2": ["O -1.799 1.415 -1.644", "Ge -0.515 0.984 -0.335", "Ge -0.125 3.072 0.871", "Ge -1.590 -0.796 0.951", "O 1.591 0.096 1.250", "O 2.848 0.782 1.038", "N 1.953 -2.000 -0.070", "O -2.064 -0.806 -3.156", "O 0.722 0.583 3.752", "O -0.246 -2.558 -2.030", "H -2.635 1.704 -1.248", "H 0.608 0.568 -1.297", "H -0.853 4.228 0.150", "H 1.376 3.416 0.948", "H -0.679 2.975 2.307", "H -0.598 -1.841 1.492", "H -2.335 -0.169 2.148", "H -2.628 -1.512 0.061", "H 1.754 -0.925 0.626", "H 2.605 1.496 0.422", "H 1.199 -2.141 -0.760", "H 2.841 -1.957 -0.575", "H 1.983 -2.825 0.535", "H -1.826 -0.566 -4.064", "H -2.011 0.044 -2.642", "H 1.052 0.397 2.833", "H 0.165 1.368 3.648", "H 0.082 -3.106 -2.758", "H -0.876 -1.924 -2.454"], "intermediate 1": ["O -1.520 1.519 -1.601", "Ge -0.215 0.947 -0.239", "Ge -0.058 3.108 0.882", "Ge -1.622 -0.780 0.780", "O 1.338 0.094 1.125", "O 2.621 0.758 0.949", "N 1.848 -2.182 -0.239", "O -1.654 -0.566 -3.236", "O 0.587 0.477 3.668", "O -0.245 -2.611 -2.098", "H -2.378 1.734 -1.204", "H 0.807 0.613 -1.341", "H -1.439 3.469 1.475", "H 0.321 4.228 -0.114", "H 0.968 3.131 2.037", "H -2.401 -0.178 1.972", "H -2.662 -1.295 -0.238", "H -0.829 -1.993 1.310", "H 1.658 -1.305 0.343", "H 2.552 1.526 1.542", "H 1.076 -2.314 -0.935", "H 2.741 -2.087 -0.733", "H 1.896 -3.003 0.372", "H -1.272 -0.280 -4.079", "H -1.638 0.249 -2.649", "H 0.867 0.326 2.722", "H 0.321 1.408 3.689", "H -0.928 -3.143 -1.662", "H -0.738 -1.849 -2.498"], "saddle 3": ["O 1.702 -1.429 0.380", "Ge 0.873 -1.129 -1.357", "Ge 1.742 1.132 -1.724", "Ge -1.184 -1.017 -3.017", "O -0.811 -1.846 1.097", "O -0.806 -1.421 -0.536", "N -1.783 1.141 0.092", "O -0.221 1.824 2.321", "O -1.765 -0.323 3.120", "O 2.273 0.723 1.870", "H 2.403 -2.095 0.314", "H 1.571 -2.314 -2.073", "H 0.856 2.152 -0.982", "H 3.193 1.291 -1.219", "H 1.704 1.473 -3.229", "H -2.236 0.109 -2.835", "H -1.979 -2.332 -3.234", "H -0.504 -0.718 -4.393", "H 0.174 -1.835 1.169", "H -1.443 -0.883 2.363", "H -1.471 0.175 -0.171", "H -2.759 1.117 0.403", "H -1.705 1.756 -0.723", "H 0.684 1.462 2.159", "H -0.698 1.101 2.791", "H -1.174 1.496 0.871", "H -1.567 -0.837 3.917", "H 2.826 1.304 1.326", "H 2.106 -0.078 1.300"]}, "run_times": ["search by a learned potential (OrbMol-v2) plus a model of solvation (29 atoms): 773 s on 32 vCPUs (AMD EPYC).", "convergence of saddles, with the descents to their ends, by B3LYP-D4 in C-PCM water, in PySCF, 6 runs (29 atoms): 102 to 1,414 s each on 16 vCPUs (AMD EPYC, Intel Xeon).", "relaxation of the lowest candidates by B3LYP-D4 in C-PCM water, in PySCF, 3 runs (29 atoms): 549 to 729 s each on 16 vCPUs (AMD EPYC, Intel Xeon).", "vibrations by B3LYP-D4 in C-PCM water, in PySCF, 6 runs (29 atoms): 666 to 1,600 s each on 32 vCPUs (AMD EPYC, Intel Xeon).", "search by a learned potential (OrbMol-v2) plus a model of solvation, 3 runs (12 to 17 atoms): 18 to 508 s each on 16 vCPUs (AMD EPYC).", "relaxation of the lowest candidates by B3LYP-D4 in C-PCM water, in PySCF, 5 runs (3 to 17 atoms): 17 to 292 s each on 4 vCPUs (AMD EPYC, Intel Xeon).", "vibrations by B3LYP-D4 in C-PCM water, in PySCF, 3 runs (12 to 17 atoms): 131 to 214 s each on 16 vCPUs (AMD EPYC, Intel Xeon).", "search by a learned potential (OrbMol-v2) plus a model of solvation, 2 runs (3 to 4 atoms): 10 to 60 s each on 4 vCPUs (AMD EPYC).", "vibrations by B3LYP-D4 in C-PCM water, in PySCF, 2 runs (3 to 4 atoms): 7 to 13 s each on 4 vCPUs (AMD EPYC).", "def2-TZVPD single points in PySCF, in four functionals in SMD water, and in ωB97M-V also in C-PCM and a vacuum, 6 runs (29 atoms): 712 to 943 s each on 8 vCPUs (AMD EPYC, Intel Xeon).", "def2-TZVPD single points in PySCF, in four functionals in SMD water, and in ωB97M-V also in C-PCM and a vacuum, 5 runs (3 to 17 atoms): 18 to 201 s each on 4 vCPUs (AMD EPYC)."]}